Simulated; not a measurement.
{"formula": "Pd7GaAs2Te2", "space_group": "I4/mmm", "property": "electric field gradients and quadrupole couplings", "method": {"name": "r²SCAN", "program": "dft", "known_error": "In our tests on 74 crystals, 83 quadrupole couplings of various elements lay typically 10% from the measured ones, and within 25% four times in five, though small ones can be far off."}, "notes": ["The gradients are for atoms at rest. Vzz is the tensor's principal value of largest size. A coupling is the size of eQVzz/h, for the isotope's tabulated quadrupole moment Q (Stone, IAEA, INDC(NDS)-0833, 2021). A site's number counts its element's sites in the structure's order.", "Spin–orbit coupling is left out, which can move the gradients at and beside Te. In our tests it moved some heavy elements' by next to nothing, and Bi's in Bi₂Se₃ by over half."], "caution": "Some of these results are doubtful; see the notes after them.", "values": {"sites": {"Pd1": {"Vzz_1e21_V_per_m2": null}, "Pd2": {"Vzz_1e21_V_per_m2": null}, "Pd3": {"Vzz_1e21_V_per_m2": null}, "Ga": {"Vzz_1e21_V_per_m2": -0.65, "asymmetry": 0.0, "isotope": "69Ga", "quadrupole_coupling_size_MHz": 2.69, "highest_NQR_line_MHz": 1.35}, "As": {"Vzz_1e21_V_per_m2": -9.51, "asymmetry": 0.0, "Vzz_axis": "along c (towards a neighbouring Pd)", "isotope": "75As", "quadrupole_coupling_size_MHz": 71.5, "highest_NQR_line_MHz": 35.8}, "Te": {"Vzz_1e21_V_per_m2": -15.3, "asymmetry": 0.0}}}, "structure": {"cell": {"a": 3.933, "c": 29.178}, "sites": [["Pd", "2a", 0, 0, 0], ["Pd", "4e", 0, 0, 0.2001], ["Pd", "8g", 0, 0.5, 0.0666], ["Ga", "2b", 0, 0, 0.5], ["As", "4e", 0, 0, 0.1166], ["Te", "4e", 0, 0, 0.2926]], "relaxed_in": "r²SCAN", "starting_structure": "a calculated one from the Alexandria database"}, "ground_state": {"method": "r²SCAN", "program": "dft", "energy_above_hull_meV_per_atom": 43, "magnetic_order": "none"}, "notes_on_the_results": {"notes": ["In 10²¹ V/m², Vzz comes out as −6.75 (asymmetry 0.00) at Pd1, −2.92 (asymmetry 0.00) at Pd2 and +3.33 (asymmetry 0.48) at Pd3. That isn't given as a value, since it's what is left of large parts that cancel, on which our codes have disagreed.", "By Löwdin's projections, As's p orbital along the axis of Vzz holds 1.24 electrons, and the two across it 1.10 each on average. These counts move charge from anions to cations, so they compare only between sites with like neighbours, and to about 0.03 electron. In our tests an imbalance of under 0.2 electron followed the gradient poorly.", "At Ga and Te, a coarser mesh of k-points may change the gradient by up to a quarter, or by 0.04 × 10²¹ V/m² where it is small."]}, "run_times": {"this_property": ["r²SCAN single point with electric field gradients (12 atoms, 1,024 k-points): 9 s on 16 vCPUs (AMD EPYC).", "r²SCAN single point with electric field gradients (12 atoms, 400 k-points): 37 s on 4 vCPUs (Intel Xeon).", "r²SCAN single point (12 atoms, 400 k-points): 55 s on 4 vCPUs (Intel Xeon).", "Together these used 8.5 vCPU-minutes."]}}